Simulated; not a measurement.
{"formula": "Ca3Si2O7", "space_group": "Ima2", "property": "surface energy and band edges", "of": {"face": "(1 0 0)", "terminations": ["half a plane of Ca, with O at 0.20 Å beneath it as cut", "half a plane of Ca, with O at 0.50 Å beneath it as cut"]}, "method": {"name": "r²SCAN on a slab, with HSE06 for the band edges that are marked so", "program": "dft", "known_error": "In our tests on ten faces, ionisation energies were on average 0.4 eV off in HSE06 and 0.8 in r²SCAN, and up to 1.1 and 1.7 too low (MgO), and seven faces' affinities 0.3 and 0.4 eV off on average, and up to 0.9 and 1.2; the surface energy is untested."}, "notes": ["The band edges are the crystal's own, and leave out the face's states in the gap, which either side may hold.", "The cut leaves half of one plane on each side, and a face that ends in a whole plane can have very different values.", "The cut breaks 17.2 Ca–O (2.25 to 2.45 Å) bonds per nm², for the two new faces together.", "The slab's two sides differ, so its energy and stress are their means, and any pair of numbers is in the order of the terminations.", "The slab is bare and stoichiometric. A learned potential (PET-OMat) chose its cut and starting positions, from which r²SCAN relaxed it, with its middle held. A reconstruction may have been missed.", "The remaining notes are on the crystal's structure and ground state.", "The gap in r²SCAN is typically 20 to 30% too narrow, by our tests."], "caution": "Some of these results are doubtful; see the notes after them.", "values": {"mean_surface_energy_J_per_m2": 1.16, "ionisation_energy_eV": [6.66, 6.12], "electron_affinity_eV": [1.3, 0.77], "ionisation_energy_hse06_eV": [7.42, 6.88], "electron_affinity_hse06_eV": [0.99, 0.45], "filled_surface_states_above_valence_top_eV": 0.67, "empty_surface_states_below_conduction_bottom_eV": 0.45, "mean_tensile_surface_stress_averaged_over_directions_N_per_m": 1.9, "outer_atoms_move_out_from_slab_middle_A": [{"Ca": -0.73}, {"Ca": -0.46}]}, "structure": {"cell": {"a": 21.97, "b": 5.084, "c": 11.436}, "sites": [["Ca", "4a", 0, 0, 0], ["Ca", "4b", 0.25, 0.0011, 0.2984], ["Ca", "8c", 0.1043, 0.5031, 0.23], ["Ca", "8c", 0.1682, 0.5032, 0.5231], ["Si", "4a", 0, 0, 0.2527], ["Si", "4b", 0.25, 0.5728, 0.1092], ["Si", "8c", 0.1004, 0.0588, 0.4204], ["O", "4b", 0.25, 0.2473, 0.6095], ["O", "4b", 0.25, 0.7078, 0.9779], ["O", "8c", 0.041, 0.1878, 0.3429], ["O", "8c", 0.0419, 0.6788, 0.6716], ["O", "8c", 0.0917, 0.1931, 0.5476], ["O", "8c", 0.0962, 0.7426, 0.4156], ["O", "8c", 0.1589, 0.1983, 0.3584], ["O", "8c", 0.1912, 0.7032, 0.176]], "relaxed_in": "r²SCAN", "starting_structure": "a measured one from the Crystallography Open Database", "slab": {"atoms": 192, "thickness_A": 22.0, "surface_cell": {"a": 10.17, "b": 11.44, "gamma": 90.0}}}, "ground_state": {"method": "r²SCAN", "program": "dft", "energy_above_hull_meV_per_atom": 1, "magnetic_order": "none"}, "notes_on_the_results": {"notes": ["Relaxing moves O atoms by up to 1.5 Å, so the values are of a face that has rearranged, and may no longer end as it was cut.", "The surface energy isn't converged with thickness: a thinner slab gives 1.29 J/m².", "The lowest of the face's empty states lies only 1.22 eV under the lower of the two vacuum levels. If it's on that side, it may reach well outside the face.", "The surface stress isn't converged with thickness: a thinner slab gives 1.1 N/m."]}, "run_times": {"this_property": ["The learned potential PET-OMat, first guess at the structure, which DFT may not use (48 atoms): 8 s on 4 vCPUs (Intel Xeon).", "The learned potential PET-OMat, screening and relaxations of candidate slabs, 6 runs: from 2.2 min (at most 128 atoms, 1 face) to 9.0 min (at most 200 atoms, 8 faces) on 16 vCPUs (Intel Xeon), summing to 25 min.", "r²SCAN single point, 21 runs: from 26 s (48 atoms, 28 k-points) to 16 min (144 atoms, 55 k-points, cell with vacuum) on 16 vCPUs, summing to 97 min.", "r²SCAN single point (240 atoms, 20 k-points, cell with vacuum): 12 min on 32 vCPUs (AMD EPYC).", "r²SCAN single point, 3 runs (48 atoms): from 55 s (16 k-points) to 85 s (24 k-points) on 4 vCPUs (AMD EPYC), summing to 3.5 min.", "r²SCAN relaxation in a fixed cell, 2 runs (4 k-points, cell with vacuum, 11 steps): 1.7 min (96 atoms) and 4.5 min (192 atoms) on 16 vCPUs (AMD EPYC).", "r²SCAN single point with band energies (192 atoms, 4 k-points, bands at 14 k-points, cell with vacuum): 6.8 min on 16 vCPUs (AMD EPYC).", "r²SCAN single point with band energies (48 atoms, 15 k-points, bands at 1 k-point): 45 s on 4 vCPUs (AMD EPYC).", "HSE06 single point with band energies (48 atoms, 15 k-points, bands at 2 k-points): 95 s on 16 vCPUs (Intel Xeon).", "HSE06 single point (96 atoms, 4 k-points, cell with vacuum): 46 min on 32 vCPUs (AMD EPYC).", "Together these used 68 vCPU-hours.", "These runs were for 7 cuts of its faces together."]}}